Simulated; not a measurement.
{"property": "capture of carriers at a defect's level", "host": "Hf₀.₅Zr₀.₅O₂ in hafnia's polar orthorhombic form, with Hf and Zr in alternate (001) planes", "formula": "HfZrO4", "space_group": "Pc", "defect": "Sc on a site of Hf next to a vacancy of O", "symbol": "Sc_Hf–v_O", "level": "(+1/0)", "lies_on": "site 2 of O's 4 kinds (2 Hf and 1 Zr at a mean 2.11 Å in the crystal)", "series": ["Capture at the levels of Sc_Hf–v_O in Hf₀.₅Zr₀.₅O₂ in hafnia's polar orthorhombic form, with Hf and Zr in alternate (001) planes", "Capture at the (+1/0) level of Sc_Hf in Hf₀.₅Zr₀.₅O₂ in hafnia's polar orthorhombic form, with Hf and Zr in alternate (001) planes, alone and with a neighbouring defect", "Capture at the (+1/0) level of v_O in Hf₀.₅Zr₀.₅O₂ in hafnia's polar orthorhombic form, with Hf and Zr in alternate (001) planes, alone and with a neighbouring defect"], "method": "Every value is calculated by DFT, and not measured, in our plane-wave PAW DFT code. Each is under its method's name: the screened hybrid HSE06; DD-r²SCAN, which is r²SCAN with a share of 1/ε∞ = 0.205 of unscreened exact exchange; the middle-range hybrid HISS; or plain r²SCAN, whose gap is too narrow. The cell has 144 sites, on r²SCAN's lattice, with one mean-value k-point and smooth cutoffs centred on 510 eV (HSE06 and HISS) and 540 eV (DD-r²SCAN and r²SCAN). Each charge's start came from a search of many sites, shapes and spins in r²SCAN and HSE06, on an earlier build. HSE06 relaxed those starts. To find two states that a downhill path joins, one charge's structure is then given the other charge and relaxed. Each method relaxed both states at those spins, and followed each along the line through the minima, with closed shells kept unpolarised. Lower electronic states were searched for at both minima's structures, and not at the other points. The points take a looser SCF tolerance than the default, which moved a test's energy by under 0.2 meV. Where the carrier leaves its orbital on the defect, the difference of the two curves is extended as a straight line. Levels have Kumagai and Oba's correction (Phys. Rev. B 89, 195205), and count from that method's own band edges. The ions beyond the cell are added, as a second vibration that a point charge displaces, to the relaxation energies, Huang–Rhys factors, light, barriers and cross-sections. Cross-sections follow Alkauskas, Yan and Van de Walle (Phys. Rev. B 90, 075202), on each method's anharmonic curves. All take HSE06's electron–phonon coupling with the bands within 26 meV of the edge, uncorrected for the cell's charge, and a point charge's Sommerfeld factor at HSE06's harmonic mean mass. That analysis is by our own code. There is no spin–orbit coupling, dispersion term, vibrational entropy or narrowing of the gap by vibrations.", "lab_check": {"result": "This kind missed most of the marks that were set before it was compared with measurements. Only its levels passed. The figures are HSE06's, mostly for Si, Ge and GaN, and no gate oxide or silicon nitride was checked.", "levels": "Passed in HSE06 and DD-r²SCAN, and missed in the other two. 55 of 57 were found, and missed by 0.13 eV on average (10% of the gap), and by up to 0.67. DD-r²SCAN's missed by 0.13, HISS's by 0.18 and r²SCAN's by 0.28. Differences within a host missed by 0.14 eV, which is 90% of their mean size, though those over 0.2 eV had the right sign in 93% of pairs. The only three in oxides (Ga₂O₃ and ZnO) were all about 0.4 eV too shallow (34 to 71% of their depth). HSE06's gaps of GaN and AlN are 8% too narrow, and the other hybrids' 5 to 16% too wide. Oxides' gaps may be further off.", "relaxation_energies": "Missed. 20 were too large by 0.17 eV on average (53% of the measured mean), as an offset and not a factor, and the other hybrids' were larger still. In GaN about 0.07 eV of that comes from how the measured ones are defined. Changes within a host were good to 28%, and those over 0.1 eV had the right sign in 96% of pairs. Ten phonon energies were 37% too low, largely as they leave out the ions beyond the cell.", "light": "Missed. All 16 energies were too low, by 0.45 eV on average (17%; DD-r²SCAN's missed by 12% and HISS's by 11%) and by up to 1.3 in ZnO, though changes over 0.2 eV within a host all had the right sign. Ten widths in GaN were within 11% on average, but their order was unreliable.", "cross_sections": "Missed badly. 30 of 44 got a value. The 16 that release under three times their relaxation energy were off by a median factor of 10, and by up to 10⁵. The other 14 were off by a median factor of about 6,000, and by up to 10¹⁰ or more, nearly all too low, as were all 7 at attractive centres.", "barriers": "Missed. The cross-sections' own had a value for only 11, which missed by 0.02 eV on average, or as much as their size. Of the 16 classical barriers on the curves, 8 were under 0.1 eV, and the rest were 0.12 to 2.3 eV. So a high barrier or a small cross-section here doesn't show that the real capture is slow."}, "known_error": "A random sample, of 69 levels of 25 defects, was repeated in HSE06 in a cell about twice as large, at one k-point. In gaps over 2 eV the levels moved by 0.3% of the gap on average, the relaxation energies by 1.5% of their mean and the barriers by 5% of theirs. In narrower gaps those were 1.3%, 7% and 27%, the last mostly in a few cases. Cross-sections typically moved under twofold, but at worst by over 10⁵ (in Ge). By the later, fuller set of those repeats, about one in nine distances between the minima, and one in seven Huang–Rhys factors, moved by 10% or more. Searching 26 crossings in all coordinates changed their barriers by about 20% of their mean, and lowered 5 by over 0.1 eV. In a small cell, VASP's HSE06 repeated 172 sums of the two relaxation energies to 0.3% of their mean in the wider gaps, and to 0.5% in the narrower. In one more it ended in another electronic state, and was 55% higher. A barrier that rests on an extended curve is rough. Searching 61 defects again, with three times the random moves, found a lower state at 7 of their 183 stable charges (4%).", "definitions": "Q is the mass-weighted distance along the straight line from the higher charge's minimum (x = 0) to the lower's (x = 1). A charge's relaxation energy is its energy at the other's structure above its own minimum. Its phonon energy is from the cell's curvature along Q about that minimum, and its Huang–Rhys factor counts the phonons in its relaxation. A barrier on the curves is the least classical energy at which the two states meet, with the carrier at its band's edge. Tunnelling or a crossing off the line can make a real activation energy far lower, and a repulsive centre's field adds to it. Marcus's is (released − λ)²/4λ, for the mean relaxation energy λ, where the two are within twofold. A capture is inverted if it releases more than the final charge's relaxation energy. Light's energies are vertical ones, between the level and that band's edge. They're given where they lie in the gap and both charges keep the carrier on the defect, and don't show that it glows. A width is at half height, for a Gaussian. It takes one vibration along the line for all those in the cell, and so is narrower than they would give wherever soft and stiff ones both take part. A cross-section is for direct capture by many phonons alone, into one final structure, and is the coefficient over √(3kT/m), with the density-of-states mass. It leaves out capture through excited or hydrogen-like states, other vibrations, Auger capture and light, so a real one can be far larger. The carrier is taken to be in its band, though many oxides trap holes by themselves. A host's atom between the sites, with an empty site beside it, has sometimes just swung aside by about 1 Å, with its bonds whole. A small v is a vacancy.", "notes_with_values_in_HSE06_unless_they_name_another_method": ["In this host HSE06 traps a hole with no defect, about 0.35 eV from its band's edge. So a defect binds one only by as much as its level is deeper than that."], "band_gap_eV": {"HSE06": 5.62, "DD-r²SCAN": 6.33, "HISS": 6.49, "r²SCAN": 4.47}, "level_above_valence_band_eV": {"HSE06": 4.09, "DD-r²SCAN": 4.42, "HISS": 4.72, "r²SCAN": 3.25}, "distance_between_the_minima_u½Å": {"HSE06": 2.83, "DD-r²SCAN": 2.84, "HISS": 2.86, "r²SCAN": 2.77}, "longest_move_of_an_atom_Å": {"HSE06": 0.2, "DD-r²SCAN": 0.21, "HISS": 0.21, "r²SCAN": 0.2}, "part_of_each_relaxation_energy_from_ions_beyond_the_cell_eV": 0.29, "states": [{"charge": 1, "net_spin_μB": 0, "structure_in_HSE06": "One Sc lies on a 7-fold site of Hf, with 6 O at 2.05 to 2.28 Å. A 3-fold site of O is empty, 2.30 Å from the Sc.", "relaxation_energy_eV": {"HSE06": 1.13, "DD-r²SCAN": 1.16, "HISS": 1.22, "r²SCAN": 1.06}, "phonon_energy_meV": {"HSE06": 30, "DD-r²SCAN": 30, "HISS": 31, "r²SCAN": 29}, "Huang_Rhys_factor": {"HSE06": 32.0, "DD-r²SCAN": 32.0, "HISS": 34.0, "r²SCAN": 30.0}}, {"charge": 0, "net_spin_μB": 1, "structure_in_HSE06": "One Sc lies on a 7-fold site of Hf, with 6 O at 2.11 to 2.29 Å. A 3-fold site of O is empty, 2.17 Å from the Sc.", "relaxation_energy_eV": {"HSE06": 1.07, "DD-r²SCAN": 1.12, "HISS": 1.18, "r²SCAN": 0.98}, "phonon_energy_meV": {"HSE06": 30, "DD-r²SCAN": 30, "HISS": 31, "r²SCAN": 29}, "Huang_Rhys_factor": {"HSE06": 30.0, "DD-r²SCAN": 31.0, "HISS": 32.0, "r²SCAN": 28.0}}], "electron_capture": {"reaction": "Sc_Hf–v_O(+1) + e⁻ → Sc_Hf–v_O(0)", "centre": "attractive", "energy_released_eV": {"HSE06": 1.53, "DD-r²SCAN": 1.92, "HISS": 1.77, "r²SCAN": 1.22}, "barrier_rests_on_an_extended_curve_in": "HSE06 and r²SCAN", "barrier_on_the_curves_eV": {"HSE06": 0.06, "HISS": 0.09, "r²SCAN": 0.02}, "Marcus's_barrier_eV": {"HSE06": 0.04, "DD-r²SCAN": 0.13, "HISS": 0.07, "r²SCAN": 0.01}, "emitted_light_eV": {"HSE06": 0.46, "DD-r²SCAN": 0.8, "HISS": 0.59, "r²SCAN": 0.23}, "its_width_at_0_K_eV": {"DD-r²SCAN": 0.5}, "absorbed_light_that_frees_the_carrier_eV": {"HSE06": 2.67, "DD-r²SCAN": 3.08, "HISS": 2.99, "r²SCAN": 2.27}, "doubts_on_the_cross_section": "A value over 2.4e-14 cm² passes what s-wave scattering allows at 300 K, so it only shows that the capture is very fast.", "direct_multiphonon_cross_section_at_300_K_cm²": {"HSE06": 5.8e-14, "DD-r²SCAN": 3.7e-15, "HISS": 2.5e-14, "r²SCAN": 1.6e-13}, "its_range_among_the_hybrids_in_decades": 1.2, "in_HSE06": {"coupling_eV_per_u½Å": 0.033, "coupling_taken_at": "Sc_Hf–v_O(0)", "Sommerfeld_factor_at_300_K": 9.2, "coefficient_at_300_K_cm³_per_s": 5.1e-07, "cross_section_cm²": {"150 K": 8e-14, "450 K": 5.1e-14}, "its_activation_energy_near_300_K_eV": -0.01}}, "hole_capture": {"reaction": "Sc_Hf–v_O(0) + h⁺ → Sc_Hf–v_O(+1)", "centre": "neutral", "energy_released_eV": {"HSE06": 4.09, "DD-r²SCAN": 4.42, "HISS": 4.72, "r²SCAN": 3.25}, "barrier_on_the_curves_eV": {"DD-r²SCAN": "over 2.5", "HISS": "over 2.5"}, "Marcus's_barrier_eV": {"HSE06": 2.01, "DD-r²SCAN": 2.34, "HISS": "over 2.5", "r²SCAN": 1.22}, "emitted_light_eV": {"HSE06": 2.95, "DD-r²SCAN": 3.25, "HISS": 3.5, "r²SCAN": 2.19}, "its_width_at_0_K_eV": {"HSE06": 0.52, "DD-r²SCAN": 0.53, "HISS": 0.54, "r²SCAN": 0.5}, "absorbed_light_that_frees_the_carrier_eV": {"HSE06": 5.16, "DD-r²SCAN": 5.54, "HISS": 5.9, "r²SCAN": 4.23}, "doubts_on_the_cross_section": "In HSE06 the capture releases over three times its relaxation energy, where one vibration gives far too little, and other routes usually take over.", "direct_multiphonon_cross_section_at_300_K_cm²": {"HSE06": "under 1e-24", "DD-r²SCAN": "under 1e-24", "HISS": "under 1e-24", "r²SCAN": "under 1e-24"}, "in_HSE06": {"coupling_eV_per_u½Å": 0.0075, "coupling_taken_at": "Sc_Hf–v_O(+1)", "Sommerfeld_factor_at_300_K": 1.0}}, "agreement_between_methods": {"the_level_lies": {"in the gap's upper half": "HSE06, DD-r²SCAN, HISS and r²SCAN"}, "the_lower_barrier_on_the_curves_is": {"the electron's": "HSE06, DD-r²SCAN, HISS and r²SCAN"}, "the_electron's_capture_is": {"inverted": "HSE06, DD-r²SCAN, HISS and r²SCAN"}, "the_hole's_capture_is": {"inverted": "HSE06, DD-r²SCAN, HISS and r²SCAN"}, "range_of_λ_among_the_hybrids_as_percent_of_its_mean": 8}, "atoms_in_HSE06": {"orbital_that_takes_the_carrier": "By Löwdin's projections at x = 0.5 and one k-point, which can make like atoms differ, it has 30% on Zr1 (mostly d), 20% on Sc1 (mostly d) and 18% on Hf1 (mostly d), and 3% on the half of the atoms that is furthest from the defect.", "bonds_and_near_distances_that_change_most_Å_from_+1_to_0": ["Zr1–Sc1 4.142 → 3.919", "Zr1–Hf1 3.817 → 3.610", "Hf1–Sc1 4.177 → 3.978", "Hf1–O12 3.002 → 3.150", "Zr2–O6 2.304 → 2.174", "O1–Sc1 2.046 → 2.133", "O11–Zr1 2.116 → 2.203", "Hf2–O6 2.414 → 2.336", "Zr1–O10 2.055 → 2.104"], "shortest_distances_between_a_vacancy's_neighbours_Å": ["Zr–Hf 3.82 → 3.61 (3.43 in the perfect crystal)", "Zr–Sc 4.14 → 3.92 (3.72 in the perfect crystal)", "Hf–Sc 4.18 → 3.98 (3.77 in the perfect crystal)"], "columns": "atom | place at x = 0, in Å from the defect's middle | move to x = 1, in Å | moments at x = 0 and 1, in μB | Bader charges likewise", "nearest_atoms": ["Sc1 | 0.50 -0.95 0.42 | -0.05 0.10 -0.06 | 0.00 0.19 | 2.15 2.09", "O1 | 1.67 -2.14 1.60 | -0.02 0.02 -0.02 | 0.00 0.00 | -1.37 -1.37", "O2 | -0.98 -1.79 1.60 | -0.02 0.03 -0.02 | 0.00 0.00 | -1.37 -1.38", "O3 | 1.51 -2.17 -0.96 | -0.03 0.02 -0.01 | 0.00 0.00 | -1.39 -1.39", "O4 | 1.91 0.36 -0.49 | 0.12 -0.03 0.01 | 0.00 0.03 | -1.40 -1.40", "O5 | 0.94 0.26 2.12 | -0.01 0.01 0.00 | 0.00 0.01 | -1.36 -1.37", "O6 | -1.19 2.97 -0.96 | -0.03 0.20 -0.02 | 0.00 0.04 | -1.41 -1.44", "O7 | -1.15 -1.67 -0.96 | -0.04 -0.06 -0.01 | 0.00 0.01 | -1.40 -1.40", "Hf1 | -2.43 2.03 0.40 | 0.10 -0.02 -0.05 | 0.00 0.19 | 2.74 2.59", "Zr1 | 0.14 2.05 -2.42 | -0.05 -0.05 0.09 | 0.00 0.27 | 2.70 2.40", "O8 | -3.03 0.31 -0.46 | -0.04 -0.02 0.03 | 0.00 0.02 | -1.39 -1.40", "O9 | -1.63 0.89 1.94 | -0.07 0.04 0.10 | 0.00 0.02 | -1.38 -1.39", "Hf2 | 0.39 4.29 0.31 | 0.00 0.01 -0.01 | 0.00 0.01 | 2.78 2.78", "O10 | -0.97 3.37 -3.53 | -0.01 -0.03 0.00 | 0.00 0.01 | -1.37 -1.38", "O11 | 1.66 2.98 -3.56 | 0.00 -0.01 0.03 | 0.00 0.01 | -1.38 -1.38", "O12 | -4.28 0.33 2.04 | -0.04 -0.04 0.04 | 0.00 0.00 | -1.38 -1.37"]}, "curves_in_HSE06": {"columns": "x | Q in u½Å | the cell's energy in eV above its own minimum, of Sc_Hf–v_O(+1) | of Sc_Hf–v_O(0). Brackets mark a point that the curve leaves out, as one charge's electrons are changing their state there or before it, and a dash one that wasn't obtained.", "points": ["-1.73 | -4.89 | 2.603 | –", "-1.27 | -3.60 | 1.403 | –", "-0.84 | -2.37 | 0.602 | (1.980)", "-0.41 | -1.15 | 0.141 | (1.440)", "0.00 | 0.00 | 0.000 | 0.789", "0.25 | 0.71 | 0.054 | 0.455", "0.50 | 1.41 | 0.213 | 0.207", "0.75 | 2.12 | 0.478 | 0.052", "1.00 | 2.83 | 0.847 | 0.000", "1.41 | 3.99 | 1.676 | 0.146", "1.83 | 5.17 | 2.807 | 0.605", "2.25 | 6.37 | 4.239 | 1.404", "2.70 | 7.63 | 6.025 | 2.602"]}, "host_crystal": {"primitive_cell_Å": ["0.0000 5.0511 0.0000", "-0.0077 0.0000 5.0781", "5.2654 0.0000 -0.0080"], "supercell_matrix": [[-2, 1, -1], [1, -2, -1], [-1, -2, 1]], "nearest_image_Å": 12.5, "means_over_directions_in_r²SCAN": {"optical_permittivity": 4.88, "static_permittivity": 23.6, "mean_longitudinal_optical_phonon_meV": 83}, "masses_of_one_band_and_valley_in_HSE06": {"electron": {"density_of_states": 1.8, "harmonic_mean": 1.8}, "hole": {"density_of_states": 2.5, "harmonic_mean": 1.7}}}, "run_times": ["HSE06 relaxation and search for lower electronic states in our DFT code, 3 runs (143 atoms): 30 to 40 s each on one H100.", "HSE06 in our DFT code: both charges' relaxations, the points of both curves, and the searches for lower electronic states (143 atoms): 183 s on one H100.", "HSE06 relaxation of the perfect supercell, and band edges in the primitive cell, in our DFT code (144 atoms): 24 s on one H200.", "HSE06 electron–phonon couplings with the band edges in our DFT code (143 atoms): 152 s on one H100.", "DD-r²SCAN in our DFT code: both charges' relaxations, the points of both curves, and the searches for lower electronic states (143 atoms): 233 s on one H100.", "DD-r²SCAN relaxation of the perfect supercell, and band edges in the primitive cell, in our DFT code (144 atoms): 24 s on one H200.", "HISS in our DFT code: both charges' relaxations, the points of both curves, and the searches for lower electronic states (143 atoms): 231 s on one H100.", "HISS relaxation of the perfect supercell, and band edges in the primitive cell, in our DFT code (144 atoms): 34 s on one H200.", "r²SCAN in our DFT code: both charges' relaxations, the points of both curves, and the searches for lower electronic states (143 atoms): 941 s on 32 vCPUs (AMD EPYC 9755).", "r²SCAN relaxation of the perfect supercell, and band edges in the primitive cell, in our DFT code (144 atoms): 17 s on 32 vCPUs (AMD EPYC)."]}